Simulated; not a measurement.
{"material": "amorphous Be₂Tm₂O₅ on GaN", "family": "amorphous insulators on GaN and silicon carbide", "design": {"channel": "GaN", "host": "Tm", "guest": "Be", "share": 0.5, "nitrogen": 0}, "what": "one periodic stack of amorphous Be₂Tm₂O₅ and GaN(0001), with two interfaces", "formula": "Be28Ga120Tm28H18N120O79", "method": "Quenched from the melt with the learned potential PET-MAD, and partly relaxed in r²SCAN (our DFT code) with the channel's inner planes held. The barriers use this stack's line-up, HSE06 edges for the channel, and dielectric-dependent PBE0 edges for the vibrating glass. The channel is two mirrored halves, whose backs are capped with hydrogen and face each other across a gap.", "check_against_measurements": {"summary": "Barriers for holes were compared with 18 photoemission values from three groups, mostly of simple oxides on GaN. A change of insulator within one group's values was 0.63 eV off, against 1.03 eV for predicting no change, but among the metal oxides alone it was hardly better than predicting no change. Barriers for electrons failed the same check (1.6 eV off, no better than no change), and oxynitrides, the interface's own dipole and the other properties are unchecked.", "properties": {"barrier for holes": {"bar": "missed, with an error in a change of 0.63 eV, where 0.5 was allowed and predicting no change gives 1.03", "least_change_taken_as_resolved": "0.65 eV"}}, "failed": {"barrier for electrons": "an error in a change of 1.63 eV, against a bar of 0.50 and 1.60 for predicting no change"}}, "known_limit": "Against 12 measured cases on GaN and SiC, ten of this method's conduction edges were within about 0.8 eV, as often high as low. MgO's was about 3 eV too low, and that of an oxide of Al and Ti 1.5 eV too high. So a change in the barrier for electrons between insulators was no better than predicting none. Where our DFT code holds a lanthanide's 4f shell in the core, it uses pslibrary's PAW files with an added f projector. That projector was set by agreement with VASP, so a repeat in VASP isn't wholly independent.", "caveats": ["The learned potential treated Tm as Lu. DFT has Tm with its 4f shell in the core, so the edges leave out any 4f levels.", "By our own rule, a cell is partly crystallised if its cations' strongest Bragg peak is over half a perfect crystal's. Glassy ones have 0.15 to 0.4 of it, and some lie between.", "The hybrid's gaps of these glasses can miss those of real films by about 2 eV either way. Silica's is 9.9 eV against a measured 8.9 (Afanas'ev and Stesmans, 2000), and MgO's barriers on GaN are 2.3 eV for holes and 0.1 for electrons, against a measured 1.2 and 2.8 (Supardan and colleagues, 2019)."], "quench_ps": 13.8, "partly_crystallised": false, "strongest_bragg_peak_of_the_cations": 0.153, "barriers_ev": {"electrons": 2.108, "holes": 1.153}, "r2scan_gap_at_one_k_point_ev": 2.124, "largest_force_left_ev_angstrom": 0.039, "structure_from_learned_potential": {"lattice_angstrom": [[9.567, 5.524, 0.0], [-9.567, 5.524, 0.0], [0.0, 0.0, 45.479]], "sites_fractional": [["Ga", 0.0017, 0.4991, 0.6173], ["Ga", 0.1684, 0.8295, 0.6155], ["Ga", 0.003, 0.9989, 0.616], ["Ga", 0.1624, 0.3266, 0.614], ["Ga", 0.3318, 0.667, 0.6119], ["Ga", 0.3319, 0.1686, 0.6188], ["Ga", 0.4974, 0.5037, 0.6179], ["Ga", 0.6603, 0.832, 0.6147], ["Ga", 0.4993, 0.9992, 0.6188], ["Ga", 0.671, 0.3369, 0.6187], ["Ga", 0.8274, 0.6701, 0.6171], ["Ga", 0.8366, 0.1646, 0.6187], ["N", 0.1635, 0.6628, 0.6006], ["N", 0.3349, 0.0025, 0.6043], ["N", 0.1673, 0.1619, 0.601], ["N", 0.3304, 0.4966, 0.6023], ["N", 0.497, 0.8365, 0.6008], ["N", 0.5019, 0.3364, 0.6052], ["N", 0.6606, 0.6654, 0.6017], ["N", 0.8344, 0.9983, 0.6034], ["N", 0.6681, 0.1666, 0.6048], ["N", 0.8353, 0.5045, 0.6043], ["N", 0.9998, 0.8308, 0.603], ["N", 0.9956, 0.3308, 0.6025], ["Ga", 0.1653, 0.6658, 0.5586], ["Ga", 0.3343, 0.0009, 0.5606], ["Ga", 0.1672, 0.1654, 0.5591], ["Ga", 0.3335, 0.499, 0.5592], ["Ga", 0.5001, 0.835, 0.5588], ["Ga", 0.5003, 0.3336, 0.561], ["Ga", 0.6657, 0.6662, 0.5594], ["Ga", 0.834, 0.0006, 0.56], ["Ga", 0.6669, 0.1665, 0.5609], ["Ga", 0.8337, 0.5007, 0.5606], ["Ga", 0.9999, 0.8328, 0.5599], ["Ga", 0.9986, 0.3328, 0.5597], ["N", 0.0, 0.5, 0.5458], ["N", 0.1667, 0.8333, 0.5458], ["N", 0.0, 0.0, 0.5458], ["N", 0.1667, 0.3333, 0.5458], ["N", 0.3333, 0.6667, 0.5458], ["N", 0.3333, 0.1667, 0.5458], ["N", 0.5, 0.5, 0.5458], ["N", 0.6667, 0.8333, 0.5458], ["N", 0.5, 0.0, 0.5458], ["N", 0.6667, 0.3333, 0.5458], ["N", 0.8333, 0.6667, 0.5458], ["N", 0.8333, 0.1667, 0.5458], ["Ga", 0.0, 0.5, 0.5027], ["Ga", 0.1667, 0.8333, 0.5027], ["Ga", 0.0, 0.0, 0.5027], ["Ga", 0.1667, 0.3333, 0.5027], ["Ga", 0.3333, 0.6667, 0.5027], ["Ga", 0.3333, 0.1667, 0.5027], ["Ga", 0.5, 0.5, 0.5027], ["Ga", 0.6667, 0.8333, 0.5027], ["Ga", 0.5, 0.0, 0.5027], ["Ga", 0.6667, 0.3333, 0.5027], ["Ga", 0.8333, 0.6667, 0.5027], ["Ga", 0.8333, 0.1667, 0.5027], ["N", 0.1667, 0.6667, 0.4886], ["N", 0.3333, 1.0, 0.4886], ["N", 0.1667, 0.1667, 0.4886], ["N", 0.3333, 0.5, 0.4886], ["N", 0.5, 0.8333, 0.4886], ["N", 0.5, 0.3333, 0.4886], ["N", 0.6667, 0.6667, 0.4886], ["N", 0.8333, 1.0, 0.4886], ["N", 0.6667, 0.1667, 0.4886], ["N", 0.8333, 0.5, 0.4886], ["N", 0.0, 0.8333, 0.4886], ["N", 1.0, 0.3333, 0.4886], ["Ga", 0.1667, 0.6667, 0.4456], ["Ga", 0.3333, 1.0, 0.4456], ["Ga", 0.1667, 0.1667, 0.4456], ["Ga", 0.3333, 0.5, 0.4456], ["Ga", 0.5, 0.8333, 0.4456], ["Ga", 0.5, 0.3333, 0.4456], ["Ga", 0.6667, 0.6667, 0.4456], ["Ga", 0.8333, 1.0, 0.4456], ["Ga", 0.6667, 0.1667, 0.4456], ["Ga", 0.8333, 0.5, 0.4456], ["Ga", 0.0, 0.8333, 0.4456], ["Ga", 1.0, 0.3333, 0.4456], ["N", 0.0, 0.5, 0.4315], ["N", 0.1667, 0.8333, 0.4315], ["N", 0.0, 0.0, 0.4315], ["N", 0.1667, 0.3333, 0.4315], ["N", 0.3333, 0.6667, 0.4315], ["N", 0.3333, 0.1667, 0.4315], ["N", 0.5, 0.5, 0.4315], ["N", 0.6667, 0.8333, 0.4315], ["N", 0.5, 0.0, 0.4315], ["N", 0.6667, 0.3333, 0.4315], ["N", 0.8333, 0.6667, 0.4315], ["N", 0.8333, 0.1667, 0.4315], ["Ga", 0.0, 0.5, 0.3885], ["Ga", 0.1667, 0.8333, 0.3885], ["Ga", 0.0, 0.0, 0.3885], ["Ga", 0.1667, 0.3333, 0.3885], ["Ga", 0.3333, 0.6667, 0.3885], ["Ga", 0.3333, 0.1667, 0.3885], ["Ga", 0.5, 0.5, 0.3885], ["Ga", 0.6667, 0.8333, 0.3885], ["Ga", 0.5, 0.0, 0.3885], ["Ga", 0.6667, 0.3333, 0.3885], ["Ga", 0.8333, 0.6667, 0.3885], ["Ga", 0.8333, 0.1667, 0.3885], ["N", 0.1667, 0.6667, 0.3744], ["N", 0.3333, 1.0, 0.3744], ["N", 0.1667, 0.1667, 0.3744], ["N", 0.3333, 0.5, 0.3744], ["N", 0.5, 0.8333, 0.3744], ["N", 0.5, 0.3333, 0.3744], ["N", 0.6667, 0.6667, 0.3744], ["N", 0.8333, 1.0, 0.3744], ["N", 0.6667, 0.1667, 0.3744], ["N", 0.8333, 0.5, 0.3744], ["N", 0.0, 0.8333, 0.3744], ["N", 1.0, 0.3333, 0.3744], ["H", 0.3333, 1.0, 0.352], ["H", 0.1667, 0.1667, 0.352], ["H", 0.3333, 0.5, 0.352], ["H", 0.5, 0.8333, 0.352], ["H", 0.6667, 0.6667, 0.352], ["H", 0.6667, 0.1667, 0.352], ["H", 0.8333, 0.5, 0.352], ["H", 0.0, 0.8333, 0.352], ["H", 1.0, 0.3333, 0.352], ["Ga", 0.9991, 0.4927, 0.9997], ["Ga", 0.1654, 0.831, 0.0012], ["Ga", 0.0006, 0.9953, 0.9992], ["Ga", 0.1677, 0.3307, 0.0023], ["Ga", 0.3378, 0.6678, 0.0003], ["Ga", 0.3337, 0.167, 0.0016], ["Ga", 0.5001, 0.4994, 0.0005], ["Ga", 0.6641, 0.8311, 0.0037], ["Ga", 0.499, 0.994, 0.9985], ["Ga", 0.6674, 0.333, 0.9968], ["Ga", 0.8311, 0.6602, 0.9991], ["Ga", 0.832, 0.1633, 0.0077], ["N", 0.1655, 0.662, 0.0138], ["N", 0.3357, 0.0001, 0.0138], ["N", 0.1645, 0.161, 0.0153], ["N", 0.3324, 0.499, 0.0145], ["N", 0.4985, 0.8338, 0.0162], ["N", 0.5026, 0.3318, 0.0137], ["N", 0.6683, 0.6647, 0.015], ["N", 0.8372, 0.9987, 0.0145], ["N", 0.6645, 0.1647, 0.0127], ["N", 0.8337, 0.4952, 0.0134], ["N", 0.9957, 0.8288, 0.0136], ["N", 0.9996, 0.3288, 0.0154], ["Ga", 0.1668, 0.666, 0.0568], ["Ga", 0.3338, 0.9999, 0.0569], ["Ga", 0.1664, 0.1655, 0.0576], ["Ga", 0.334, 0.5008, 0.0573], ["Ga", 0.499, 0.8335, 0.058], ["Ga", 0.5009, 0.3335, 0.0568], ["Ga", 0.6671, 0.6656, 0.0574], ["Ga", 0.8346, 0.9986, 0.0583], ["Ga", 0.664, 0.1667, 0.0572], ["Ga", 0.8333, 0.4994, 0.0564], ["Ga", 0.999, 0.8323, 0.0568], ["Ga", 0.0015, 0.3347, 0.0584], ["N", 0.0, 0.5, 0.0712], ["N", 0.1667, 0.8333, 0.0712], ["N", 0.0, 0.0, 0.0712], ["N", 0.1667, 0.3333, 0.0712], ["N", 0.3333, 0.6667, 0.0712], ["N", 0.3333, 0.1667, 0.0712], ["N", 0.5, 0.5, 0.0712], ["N", 0.6667, 0.8333, 0.0712], ["N", 0.5, 0.0, 0.0712], ["N", 0.6667, 0.3333, 0.0712], ["N", 0.8333, 0.6667, 0.0712], ["N", 0.8333, 0.1667, 0.0712], ["Ga", 0.0, 0.5, 0.1142], ["Ga", 0.1667, 0.8333, 0.1142], ["Ga", 0.0, 0.0, 0.1142], ["Ga", 0.1667, 0.3333, 0.1142], ["Ga", 0.3333, 0.6667, 0.1142], ["Ga", 0.3333, 0.1667, 0.1142], ["Ga", 0.5, 0.5, 0.1142], ["Ga", 0.6667, 0.8333, 0.1142], ["Ga", 0.5, 0.0, 0.1142], ["Ga", 0.6667, 0.3333, 0.1142], ["Ga", 0.8333, 0.6667, 0.1142], ["Ga", 0.8333, 0.1667, 0.1142], ["N", 0.1667, 0.6667, 0.1283], ["N", 0.3333, 1.0, 0.1283], ["N", 0.1667, 0.1667, 0.1283], ["N", 0.3333, 0.5, 0.1283], ["N", 0.5, 0.8333, 0.1283], ["N", 0.5, 0.3333, 0.1283], ["N", 0.6667, 0.6667, 0.1283], ["N", 0.8333, 1.0, 0.1283], ["N", 0.6667, 0.1667, 0.1283], ["N", 0.8333, 0.5, 0.1283], ["N", 0.0, 0.8333, 0.1283], ["N", 1.0, 0.3333, 0.1283], ["Ga", 0.1667, 0.6667, 0.1713], ["Ga", 0.3333, 1.0, 0.1713], ["Ga", 0.1667, 0.1667, 0.1713], ["Ga", 0.3333, 0.5, 0.1713], ["Ga", 0.5, 0.8333, 0.1713], ["Ga", 0.5, 0.3333, 0.1713], ["Ga", 0.6667, 0.6667, 0.1713], ["Ga", 0.8333, 1.0, 0.1713], ["Ga", 0.6667, 0.1667, 0.1713], ["Ga", 0.8333, 0.5, 0.1713], ["Ga", 0.0, 0.8333, 0.1713], ["Ga", 1.0, 0.3333, 0.1713], ["N", 0.0, 0.5, 0.1854], ["N", 0.1667, 0.8333, 0.1854], ["N", 0.0, 0.0, 0.1854], ["N", 0.1667, 0.3333, 0.1854], ["N", 0.3333, 0.6667, 0.1854], ["N", 0.3333, 0.1667, 0.1854], ["N", 0.5, 0.5, 0.1854], ["N", 0.6667, 0.8333, 0.1854], ["N", 0.5, 0.0, 0.1854], ["N", 0.6667, 0.3333, 0.1854], ["N", 0.8333, 0.6667, 0.1854], ["N", 0.8333, 0.1667, 0.1854], ["Ga", 0.0, 0.5, 0.2284], ["Ga", 0.1667, 0.8333, 0.2284], ["Ga", 0.0, 0.0, 0.2284], ["Ga", 0.1667, 0.3333, 0.2284], ["Ga", 0.3333, 0.6667, 0.2284], ["Ga", 0.3333, 0.1667, 0.2284], ["Ga", 0.5, 0.5, 0.2284], ["Ga", 0.6667, 0.8333, 0.2284], ["Ga", 0.5, 0.0, 0.2284], ["Ga", 0.6667, 0.3333, 0.2284], ["Ga", 0.8333, 0.6667, 0.2284], ["Ga", 0.8333, 0.1667, 0.2284], ["N", 0.1667, 0.6667, 0.2425], ["N", 0.3333, 1.0, 0.2425], ["N", 0.1667, 0.1667, 0.2425], ["N", 0.3333, 0.5, 0.2425], ["N", 0.5, 0.8333, 0.2425], ["N", 0.5, 0.3333, 0.2425], ["N", 0.6667, 0.6667, 0.2425], ["N", 0.8333, 1.0, 0.2425], ["N", 0.6667, 0.1667, 0.2425], ["N", 0.8333, 0.5, 0.2425], ["N", 0.0, 0.8333, 0.2425], ["N", 1.0, 0.3333, 0.2425], ["H", 0.3333, 1.0, 0.2649], ["H", 0.1667, 0.1667, 0.2649], ["H", 0.3333, 0.5, 0.2649], ["H", 0.5, 0.8333, 0.2649], ["H", 0.6667, 0.6667, 0.2649], ["H", 0.6667, 0.1667, 0.2649], ["H", 0.8333, 0.5, 0.2649], ["H", 0.0, 0.8333, 0.2649], ["H", 1.0, 0.3333, 0.2649], ["Tm", 0.6619, 0.6924, 0.9372], ["Be", 0.7902, 0.3996, 0.8312], ["O", 0.242, 0.6446, 0.8581], ["Tm", 0.383, 0.3467, 0.6925], ["O", 0.2515, 0.8341, 0.7883], ["O", 0.0149, 0.9961, 0.6578], ["Be", 0.7606, 0.4597, 0.6843], ["Be", 0.7936, 0.7504, 0.7257], ["O", 0.0913, 0.1054, 0.8592], ["O", 0.0165, 0.4671, 0.9603], ["O", 0.9802, 0.2808, 0.7366], ["O", 0.7298, 0.2626, 0.753], ["O", 0.1625, 0.7898, 0.6551], ["Tm", 0.6831, 0.1649, 0.683], ["Be", 0.8372, 0.5977, 0.8855], ["O", 0.9356, 0.2448, 0.7972], ["Be", 0.9872, 0.5265, 0.6886], ["Tm", 0.4249, 0.7958, 0.8816], ["O", 0.1303, 0.9519, 0.9075], ["O", 0.5159, 0.6671, 0.8598], ["O", 0.1778, 0.5608, 0.8062], ["Be", 0.2884, 0.6112, 0.713], ["Be", 0.5472, 0.6927, 0.7178], ["O", 0.5495, 0.3815, 0.7567], ["O", 0.2753, 0.8236, 0.9064], ["O", 0.926, 0.8893, 0.7167], ["O", 0.8965, 0.5443, 0.8189], ["O", 0.6701, 0.3055, 0.8065], ["O", 0.1583, 0.295, 0.9628], ["Tm", 0.4602, 0.3078, 0.8116], ["O", 0.9392, 0.0183, 0.7744], ["O", 0.5706, 0.0169, 0.8792], ["Tm", 0.0155, 0.8109, 0.6806], ["O", 0.6993, 0.3416, 0.6587], ["Be", 0.0056, 0.9418, 0.9269], ["O", 0.1714, 0.8957, 0.7205], ["Be", 0.8829, 0.3608, 0.7359], ["O", 0.6288, 0.8401, 0.654], ["O", 0.7455, 0.632, 0.7482], ["O", 0.0491, 0.5064, 0.657], ["Be", 0.0007, 0.9406, 0.7916], ["O", 0.2799, 0.6171, 0.7485], ["Be", 0.7663, 0.4934, 0.9432], ["O", 0.6183, 0.0428, 0.7904], ["Tm", 0.9697, 0.8732, 0.8675], ["O", 0.6974, 0.0126, 0.7127], ["O", 0.1798, 0.8899, 0.8553], ["Tm", 0.3212, 0.5195, 0.8315], ["Be", 0.2859, 0.9909, 0.7857], ["O", 0.7715, 0.9855, 0.8488], ["Tm", 0.4944, 0.5672, 0.7711], ["O", 0.9691, 0.5107, 0.755], ["O", 0.3074, 0.4, 0.7904], ["O", 0.6858, 0.7295, 0.7012], ["Tm", 0.8059, 0.9397, 0.6808], ["O", 0.6497, 0.8424, 0.9647], ["Tm", 0.1474, 0.7082, 0.7442], ["Be", 0.6136, 0.5019, 0.7296], ["Be", 0.5139, 0.8383, 0.9498], ["Be", 0.6585, 0.6143, 0.6761], ["O", 0.1465, 0.5144, 0.9075], ["O", 0.1464, 0.1902, 0.7019], ["Be", 0.4874, 0.8305, 0.6658], ["O", 0.4419, 0.1328, 0.8373], ["O", 0.6113, 0.538, 0.8073], ["Tm", 0.6842, 0.7415, 0.8272], ["Tm", 0.8111, 0.1069, 0.76], ["O", 0.1686, 0.8328, 0.9613], ["Be", 0.3873, 0.592, 0.6717], ["Be", 0.1869, 0.6644, 0.6653], ["Tm", 0.9579, 0.1077, 0.8251], ["O", 0.5032, 0.5078, 0.9609], ["O", 0.7533, 0.3108, 0.8595], ["Be", 0.1498, 0.1509, 0.6663], ["O", 0.3075, 0.1816, 0.6587], ["Tm", 0.6816, 0.2622, 0.905], ["O", 0.5075, 0.986, 0.6603], ["Be", 0.1886, 0.2729, 0.8706], ["Tm", 0.4085, 0.352, 0.9267], ["Tm", 0.1149, 0.4125, 0.7739], ["Tm", 0.624, 0.1172, 0.8371], ["Be", 0.5939, 0.6058, 0.8769], ["O", 0.3598, 0.6998, 0.9602], ["O", 0.8439, 0.1509, 0.6608], ["O", 0.5594, 0.8152, 0.9161], ["O", 0.8092, 0.6369, 0.9586], ["Tm", 0.0467, 0.3231, 0.9277], ["O", 0.154, 0.001, 0.7822], ["Tm", 0.4464, 0.8361, 0.7766], ["O", 0.0271, 0.0163, 0.9578], ["O", 0.2743, 0.482, 0.6935], ["Tm", 0.1163, 0.6904, 0.8277], ["O", 0.4489, 0.1893, 0.9067], ["Be", 0.6171, 0.1837, 0.7793], ["O", 0.157, 0.6302, 0.7012], ["O", 0.6786, 0.3441, 0.9564], ["Tm", 0.2975, 0.1113, 0.869], ["O", 0.3083, 0.1676, 0.9602], ["O", 0.4243, 0.9265, 0.7325], ["O", 0.3689, 0.1541, 0.723], ["O", 0.493, 0.537, 0.6597], ["O", 0.5434, 0.5352, 0.9053], ["O", 0.9952, 0.6935, 0.8826], ["O", 0.7518, 0.6624, 0.8672], ["O", 0.8002, 0.7029, 0.656], ["Tm", 0.3305, 0.0018, 0.9363], ["O", 0.4537, 0.7415, 0.6987], ["Tm", 0.0527, 0.3261, 0.6884], ["Be", 0.3366, 0.9948, 0.7221], ["O", 0.4957, 0.9786, 0.9576], ["Be", 0.1561, 0.5037, 0.875], ["O", 0.8707, 0.3695, 0.701], ["O", 0.4814, 0.5293, 0.7258], ["O", 0.1385, 0.2783, 0.6523], ["O", 0.919, 0.8742, 0.8203], ["O", 0.4949, 0.7107, 0.8044], ["Be", 0.163, 0.1605, 0.9556], ["Be", 0.5396, 0.8853, 0.7215], ["Be", 0.4564, 0.2249, 0.7502], ["O", 0.5725, 0.7918, 0.7469], ["Tm", 0.1122, 0.0477, 0.7369], ["O", 0.9033, 0.6005, 0.6921], ["O", 0.8638, 0.886, 0.9101], ["O", 0.1367, 0.3729, 0.8589], ["O", 0.3444, 0.3196, 0.8504], ["O", 0.775, 0.4843, 0.9095], ["Be", 0.1492, 0.8211, 0.8883], ["O", 0.2056, 0.2686, 0.9068], ["O", 0.4342, 0.1313, 0.7778], ["Tm", 0.7461, 0.9917, 0.8967], ["Tm", 0.1702, 0.6592, 0.9405], ["Tm", 0.7784, 0.487, 0.7764], ["O", 0.6313, 0.4662, 0.6967], ["O", 0.8316, 0.191, 0.9156], ["O", 0.3384, 0.6848, 0.6529]]}, "structure_after_r2scan": {"lattice_angstrom": [[9.567, 5.524, 0.0], [-9.567, 5.524, 0.0], [0.0, 0.0, 45.479]], "sites_fractional": [["Ga", 0.002, 0.5003, 0.6169], ["Ga", 0.1698, 0.8308, 0.615], ["Ga", 0.004, 0.0007, 0.6156], ["Ga", 0.1624, 0.3278, 0.6138], ["Ga", 0.3324, 0.6678, 0.6117], ["Ga", 0.3324, 0.1702, 0.6186], ["Ga", 0.498, 0.5045, 0.6177], ["Ga", 0.6602, 0.8325, 0.6146], ["Ga", 0.4995, 0.0004, 0.6186], ["Ga", 0.6711, 0.3379, 0.6185], ["Ga", 0.8276, 0.6722, 0.6172], ["Ga", 0.8362, 0.1661, 0.6187], ["N", 0.1642, 0.6636, 0.6003], ["N", 0.3355, 0.0042, 0.6039], ["N", 0.1679, 0.1637, 0.6007], ["N", 0.331, 0.4976, 0.6021], ["N", 0.4973, 0.8376, 0.6005], ["N", 0.5024, 0.3377, 0.6047], ["N", 0.6608, 0.6663, 0.6015], ["N", 0.8346, 0.9997, 0.6033], ["N", 0.6684, 0.1677, 0.6045], ["N", 0.8359, 0.5064, 0.6042], ["N", 0.0009, 0.8322, 0.6028], ["N", 0.9955, 0.3318, 0.6023], ["Ga", 0.1655, 0.6659, 0.5586], ["Ga", 0.3345, 0.0014, 0.5606], ["Ga", 0.1672, 0.1657, 0.559], ["Ga", 0.3336, 0.4991, 0.5593], ["Ga", 0.5002, 0.8352, 0.5588], ["Ga", 0.5003, 0.3339, 0.561], ["Ga", 0.6657, 0.6662, 0.5594], ["Ga", 0.834, 0.0008, 0.5602], ["Ga", 0.667, 0.1666, 0.561], ["Ga", 0.8338, 0.5011, 0.5607], ["Ga", 0.9999, 0.833, 0.56], ["Ga", 0.9986, 0.3329, 0.5598], ["N", 0.0, 0.5, 0.5458], ["N", 0.1667, 0.8333, 0.5458], ["N", 0.0, 0.0, 0.5458], ["N", 0.1667, 0.3333, 0.5458], ["N", 0.3333, 0.6667, 0.5458], ["N", 0.3333, 0.1667, 0.5458], ["N", 0.5, 0.5, 0.5458], ["N", 0.6667, 0.8333, 0.5458], ["N", 0.5, 0.0, 0.5458], ["N", 0.6667, 0.3333, 0.5458], ["N", 0.8333, 0.6667, 0.5458], ["N", 0.8333, 0.1667, 0.5458], ["Ga", 0.0, 0.5, 0.5027], ["Ga", 0.1667, 0.8333, 0.5027], ["Ga", 0.0, 0.0, 0.5027], ["Ga", 0.1667, 0.3333, 0.5027], ["Ga", 0.3333, 0.6667, 0.5027], ["Ga", 0.3333, 0.1667, 0.5027], ["Ga", 0.5, 0.5, 0.5027], ["Ga", 0.6667, 0.8333, 0.5027], ["Ga", 0.5, 0.0, 0.5027], ["Ga", 0.6667, 0.3333, 0.5027], ["Ga", 0.8333, 0.6667, 0.5027], ["Ga", 0.8333, 0.1667, 0.5027], ["N", 0.1667, 0.6667, 0.4886], ["N", 0.3333, 1.0, 0.4886], ["N", 0.1667, 0.1667, 0.4886], ["N", 0.3333, 0.5, 0.4886], ["N", 0.5, 0.8333, 0.4886], ["N", 0.5, 0.3333, 0.4886], ["N", 0.6667, 0.6667, 0.4886], ["N", 0.8333, 1.0, 0.4886], ["N", 0.6667, 0.1667, 0.4886], ["N", 0.8333, 0.5, 0.4886], ["N", 0.0, 0.8333, 0.4886], ["N", 1.0, 0.3333, 0.4886], ["Ga", 0.1667, 0.6667, 0.4456], ["Ga", 0.3333, 1.0, 0.4456], ["Ga", 0.1667, 0.1667, 0.4456], ["Ga", 0.3333, 0.5, 0.4456], ["Ga", 0.5, 0.8333, 0.4456], ["Ga", 0.5, 0.3333, 0.4456], ["Ga", 0.6667, 0.6667, 0.4456], ["Ga", 0.8333, 1.0, 0.4456], ["Ga", 0.6667, 0.1667, 0.4456], ["Ga", 0.8333, 0.5, 0.4456], ["Ga", 0.0, 0.8333, 0.4456], ["Ga", 1.0, 0.3333, 0.4456], ["N", 0.0, 0.5, 0.4315], ["N", 0.1667, 0.8333, 0.4315], ["N", 0.0, 0.0, 0.4315], ["N", 0.1667, 0.3333, 0.4315], ["N", 0.3333, 0.6667, 0.4315], ["N", 0.3333, 0.1667, 0.4315], ["N", 0.5, 0.5, 0.4315], ["N", 0.6667, 0.8333, 0.4315], ["N", 0.5, 0.0, 0.4315], ["N", 0.6667, 0.3333, 0.4315], ["N", 0.8333, 0.6667, 0.4315], ["N", 0.8333, 0.1667, 0.4315], ["Ga", 0.0, 0.5, 0.3885], ["Ga", 0.1667, 0.8333, 0.3885], ["Ga", 0.0, 0.0, 0.3885], ["Ga", 0.1667, 0.3333, 0.3885], ["Ga", 0.3333, 0.6667, 0.3885], ["Ga", 0.3333, 0.1667, 0.3885], ["Ga", 0.5, 0.5, 0.3885], ["Ga", 0.6667, 0.8333, 0.3885], ["Ga", 0.5, 0.0, 0.3885], ["Ga", 0.6667, 0.3333, 0.3885], ["Ga", 0.8333, 0.6667, 0.3885], ["Ga", 0.8333, 0.1667, 0.3885], ["N", 0.1667, 0.6667, 0.3744], ["N", 0.3333, 1.0, 0.3744], ["N", 0.1667, 0.1667, 0.3744], ["N", 0.3333, 0.5, 0.3744], ["N", 0.5, 0.8333, 0.3744], ["N", 0.5, 0.3333, 0.3744], ["N", 0.6667, 0.6667, 0.3744], ["N", 0.8333, 1.0, 0.3744], ["N", 0.6667, 0.1667, 0.3744], ["N", 0.8333, 0.5, 0.3744], ["N", 0.0, 0.8333, 0.3744], ["N", 1.0, 0.3333, 0.3744], ["H", 0.3333, 1.0, 0.352], ["H", 0.1667, 0.1667, 0.352], ["H", 0.3333, 0.5, 0.352], ["H", 0.5, 0.8333, 0.352], ["H", 0.6667, 0.6667, 0.352], ["H", 0.6667, 0.1667, 0.352], ["H", 0.8333, 0.5, 0.352], ["H", 0.0, 0.8333, 0.352], ["H", 1.0, 0.3333, 0.352], ["Ga", 0.0004, 0.4953, 0.9997], ["Ga", 0.1663, 0.8336, 0.0007], ["Ga", 0.0006, 0.9968, 0.9997], ["Ga", 0.1702, 0.3345, 0.0023], ["Ga", 0.336, 0.6696, 0.9991], ["Ga", 0.3361, 0.1693, 0.0021], ["Ga", 0.5021, 0.5028, 0.0002], ["Ga", 0.6631, 0.8319, 0.0032], ["Ga", 0.4999, 0.9956, 0.9984], ["Ga", 0.6692, 0.3357, 0.9969], ["Ga", 0.8322, 0.6631, 0.9994], ["Ga", 0.833, 0.1653, 0.0072], ["N", 0.166, 0.6648, 0.0139], ["N", 0.3367, 0.0018, 0.0139], ["N", 0.1658, 0.1636, 0.0153], ["N", 0.3345, 0.5027, 0.0143], ["N", 0.4977, 0.8342, 0.0159], ["N", 0.5043, 0.3351, 0.0138], ["N", 0.6694, 0.6674, 0.0152], ["N", 0.8364, 0.9998, 0.0145], ["N", 0.6656, 0.1667, 0.0128], ["N", 0.835, 0.4976, 0.0136], ["N", 0.9973, 0.8313, 0.0139], ["N", 0.0009, 0.3305, 0.0153], ["Ga", 0.1671, 0.6665, 0.0566], ["Ga", 0.3339, 1.0, 0.0568], ["Ga", 0.1664, 0.1658, 0.0576], ["Ga", 0.3344, 0.5017, 0.057], ["Ga", 0.4985, 0.8332, 0.0576], ["Ga", 0.5012, 0.3342, 0.0567], ["Ga", 0.6672, 0.666, 0.0573], ["Ga", 0.8343, 0.9987, 0.058], ["Ga", 0.6639, 0.1669, 0.057], ["Ga", 0.8334, 0.4998, 0.0564], ["Ga", 0.9992, 0.8325, 0.0568], ["Ga", 0.0016, 0.3349, 0.0582], ["N", 0.0, 0.5, 0.0712], ["N", 0.1667, 0.8333, 0.0712], ["N", 0.0, 0.0, 0.0712], ["N", 0.1667, 0.3333, 0.0712], ["N", 0.3333, 0.6667, 0.0712], ["N", 0.3333, 0.1667, 0.0712], ["N", 0.5, 0.5, 0.0712], ["N", 0.6667, 0.8333, 0.0712], ["N", 0.5, 0.0, 0.0712], ["N", 0.6667, 0.3333, 0.0712], ["N", 0.8333, 0.6667, 0.0712], ["N", 0.8333, 0.1667, 0.0712], ["Ga", 0.0, 0.5, 0.1142], ["Ga", 0.1667, 0.8333, 0.1142], ["Ga", 0.0, 0.0, 0.1142], ["Ga", 0.1667, 0.3333, 0.1142], ["Ga", 0.3333, 0.6667, 0.1142], ["Ga", 0.3333, 0.1667, 0.1142], ["Ga", 0.5, 0.5, 0.1142], ["Ga", 0.6667, 0.8333, 0.1142], ["Ga", 0.5, 0.0, 0.1142], ["Ga", 0.6667, 0.3333, 0.1142], ["Ga", 0.8333, 0.6667, 0.1142], ["Ga", 0.8333, 0.1667, 0.1142], ["N", 0.1667, 0.6667, 0.1283], ["N", 0.3333, 1.0, 0.1283], ["N", 0.1667, 0.1667, 0.1283], ["N", 0.3333, 0.5, 0.1283], ["N", 0.5, 0.8333, 0.1283], ["N", 0.5, 0.3333, 0.1283], ["N", 0.6667, 0.6667, 0.1283], ["N", 0.8333, 1.0, 0.1283], ["N", 0.6667, 0.1667, 0.1283], ["N", 0.8333, 0.5, 0.1283], ["N", 0.0, 0.8333, 0.1283], ["N", 1.0, 0.3333, 0.1283], ["Ga", 0.1667, 0.6667, 0.1713], ["Ga", 0.3333, 1.0, 0.1713], ["Ga", 0.1667, 0.1667, 0.1713], ["Ga", 0.3333, 0.5, 0.1713], ["Ga", 0.5, 0.8333, 0.1713], ["Ga", 0.5, 0.3333, 0.1713], ["Ga", 0.6667, 0.6667, 0.1713], ["Ga", 0.8333, 1.0, 0.1713], ["Ga", 0.6667, 0.1667, 0.1713], ["Ga", 0.8333, 0.5, 0.1713], ["Ga", 0.0, 0.8333, 0.1713], ["Ga", 1.0, 0.3333, 0.1713], ["N", 0.0, 0.5, 0.1854], ["N", 0.1667, 0.8333, 0.1854], ["N", 0.0, 0.0, 0.1854], ["N", 0.1667, 0.3333, 0.1854], ["N", 0.3333, 0.6667, 0.1854], ["N", 0.3333, 0.1667, 0.1854], ["N", 0.5, 0.5, 0.1854], ["N", 0.6667, 0.8333, 0.1854], ["N", 0.5, 0.0, 0.1854], ["N", 0.6667, 0.3333, 0.1854], ["N", 0.8333, 0.6667, 0.1854], ["N", 0.8333, 0.1667, 0.1854], ["Ga", 0.0, 0.5, 0.2284], ["Ga", 0.1667, 0.8333, 0.2284], ["Ga", 0.0, 0.0, 0.2284], ["Ga", 0.1667, 0.3333, 0.2284], ["Ga", 0.3333, 0.6667, 0.2284], ["Ga", 0.3333, 0.1667, 0.2284], ["Ga", 0.5, 0.5, 0.2284], ["Ga", 0.6667, 0.8333, 0.2284], ["Ga", 0.5, 0.0, 0.2284], ["Ga", 0.6667, 0.3333, 0.2284], ["Ga", 0.8333, 0.6667, 0.2284], ["Ga", 0.8333, 0.1667, 0.2284], ["N", 0.1667, 0.6667, 0.2425], ["N", 0.3333, 1.0, 0.2425], ["N", 0.1667, 0.1667, 0.2425], ["N", 0.3333, 0.5, 0.2425], ["N", 0.5, 0.8333, 0.2425], ["N", 0.5, 0.3333, 0.2425], ["N", 0.6667, 0.6667, 0.2425], ["N", 0.8333, 1.0, 0.2425], ["N", 0.6667, 0.1667, 0.2425], ["N", 0.8333, 0.5, 0.2425], ["N", 0.0, 0.8333, 0.2425], ["N", 1.0, 0.3333, 0.2425], ["H", 0.3333, 1.0, 0.2649], ["H", 0.1667, 0.1667, 0.2649], ["H", 0.3333, 0.5, 0.2649], ["H", 0.5, 0.8333, 0.2649], ["H", 0.6667, 0.6667, 0.2649], ["H", 0.6667, 0.1667, 0.2649], ["H", 0.8333, 0.5, 0.2649], ["H", 0.0, 0.8333, 0.2649], ["H", 1.0, 0.3333, 0.2649], ["Tm", 0.6666, 0.7, 0.9358], ["Be", 0.7933, 0.4129, 0.8317], ["O", 0.242, 0.6475, 0.8576], ["Tm", 0.3849, 0.349, 0.6927], ["O", 0.252, 0.847, 0.7872], ["O", 0.0188, 0.0012, 0.657], ["Be", 0.7627, 0.4615, 0.6841], ["Be", 0.795, 0.7574, 0.7251], ["O", 0.1033, 0.1188, 0.8611], ["O", 0.0192, 0.4712, 0.9605], ["O", 0.9826, 0.2898, 0.736], ["O", 0.7328, 0.2711, 0.7533], ["O", 0.1679, 0.7928, 0.6543], ["Tm", 0.6796, 0.1668, 0.6837], ["Be", 0.8363, 0.6148, 0.8876], ["O", 0.9497, 0.2503, 0.7955], ["Be", 0.9884, 0.5314, 0.6877], ["Tm", 0.4248, 0.807, 0.8811], ["O", 0.1391, 0.9709, 0.9081], ["O", 0.5215, 0.6849, 0.8591], ["O", 0.1879, 0.5741, 0.8044], ["Be", 0.2917, 0.6178, 0.7122], ["Be", 0.5477, 0.6982, 0.7171], ["O", 0.554, 0.3902, 0.7568], ["O", 0.275, 0.8325, 0.9061], ["O", 0.9284, 0.8892, 0.7141], ["O", 0.9026, 0.5563, 0.819], ["O", 0.6751, 0.3153, 0.8071], ["O", 0.1702, 0.3049, 0.9626], ["Tm", 0.4619, 0.3172, 0.8102], ["O", 0.937, 0.0117, 0.7669], ["O", 0.5656, 0.0328, 0.8815], ["Tm", 0.0214, 0.8172, 0.6797], ["O", 0.6978, 0.3428, 0.6583], ["Be", 0.011, 0.9547, 0.9272], ["O", 0.1785, 0.9046, 0.7202], ["Be", 0.885, 0.3679, 0.7357], ["O", 0.6287, 0.8426, 0.6535], ["O", 0.7468, 0.639, 0.7478], ["O", 0.0511, 0.5082, 0.6565], ["Be", 0.0051, 0.9739, 0.7921], ["O", 0.2835, 0.6258, 0.7474], ["Be", 0.7644, 0.5006, 0.944], ["O", 0.6247, 0.0522, 0.7909], ["Tm", 0.9743, 0.8899, 0.8677], ["O", 0.7025, 0.0174, 0.7122], ["O", 0.1757, 0.8935, 0.8556], ["Tm", 0.3298, 0.5325, 0.8308], ["Be", 0.2889, 0.0063, 0.7861], ["O", 0.7754, 0.0277, 0.8524], ["Tm", 0.5044, 0.5809, 0.7701], ["O", 0.9714, 0.5185, 0.7544], ["O", 0.3165, 0.4126, 0.79], ["O", 0.6855, 0.7342, 0.7007], ["Tm", 0.8084, 0.9433, 0.6799], ["O", 0.6456, 0.8418, 0.9643], ["Tm", 0.1504, 0.7155, 0.7433], ["Be", 0.6165, 0.5081, 0.7291], ["Be", 0.5074, 0.837, 0.9495], ["Be", 0.6615, 0.6197, 0.6759], ["O", 0.1236, 0.5133, 0.9052], ["O", 0.1483, 0.1935, 0.7015], ["Be", 0.4879, 0.8325, 0.6656], ["O", 0.4419, 0.1405, 0.8361], ["O", 0.6181, 0.5506, 0.8073], ["Tm", 0.6898, 0.7526, 0.8264], ["Tm", 0.816, 0.1119, 0.7598], ["O", 0.169, 0.8406, 0.9611], ["Be", 0.3872, 0.5909, 0.6708], ["Be", 0.1888, 0.6664, 0.6647], ["Tm", 0.9714, 0.1611, 0.8337], ["O", 0.512, 0.5171, 0.9609], ["O", 0.7594, 0.3247, 0.8601], ["Be", 0.1521, 0.1556, 0.666], ["O", 0.3099, 0.1869, 0.6582], ["Tm", 0.6813, 0.2739, 0.9057], ["O", 0.5079, 0.9879, 0.6597], ["Be", 0.2, 0.2885, 0.8704], ["Tm", 0.4056, 0.3629, 0.927], ["Tm", 0.1253, 0.4218, 0.7722], ["Tm", 0.6297, 0.1285, 0.8381], ["Be", 0.5941, 0.6194, 0.8766], ["O", 0.35, 0.7013, 0.9591], ["O", 0.8423, 0.1551, 0.6605], ["O", 0.5532, 0.8187, 0.916], ["O", 0.8132, 0.6449, 0.9591], ["Tm", 0.0479, 0.3296, 0.9282], ["O", 0.1622, 0.0277, 0.7841], ["Tm", 0.4499, 0.8474, 0.7761], ["O", 0.0294, 0.0251, 0.9586], ["O", 0.2757, 0.4861, 0.6931], ["Tm", 0.1239, 0.7008, 0.8257], ["O", 0.4501, 0.2029, 0.9072], ["Be", 0.6215, 0.191, 0.7797], ["O", 0.1575, 0.6348, 0.7003], ["O", 0.6826, 0.3499, 0.9567], ["Tm", 0.3037, 0.1218, 0.8687], ["O", 0.3121, 0.1726, 0.961], ["O", 0.4323, 0.9368, 0.7318], ["O", 0.3854, 0.1658, 0.7213], ["O", 0.4942, 0.539, 0.6592], ["O", 0.5368, 0.5457, 0.9045], ["O", 0.9929, 0.7112, 0.8883], ["O", 0.7544, 0.6797, 0.868], ["O", 0.8016, 0.7125, 0.6554], ["Tm", 0.3345, 0.0107, 0.936], ["O", 0.4554, 0.7486, 0.6984], ["Tm", 0.0532, 0.331, 0.688], ["Be", 0.344, 0.0044, 0.7214], ["O", 0.4955, 0.9807, 0.9578], ["Be", 0.1463, 0.5044, 0.8731], ["O", 0.8691, 0.376, 0.7007], ["O", 0.4837, 0.5349, 0.7251], ["O", 0.1396, 0.2819, 0.652], ["O", 0.9191, 0.913, 0.8212], ["O", 0.5007, 0.7225, 0.8039], ["Be", 0.1678, 0.1655, 0.9585], ["Be", 0.5441, 0.8915, 0.7211], ["Be", 0.4669, 0.2336, 0.7493], ["O", 0.5736, 0.798, 0.7465], ["Tm", 0.1078, 0.0486, 0.7365], ["O", 0.9051, 0.6057, 0.6894], ["O", 0.869, 0.9029, 0.9106], ["O", 0.1254, 0.371, 0.8563], ["O", 0.348, 0.3347, 0.8501], ["O", 0.7649, 0.4963, 0.9102], ["Be", 0.1483, 0.8334, 0.8891], ["O", 0.2105, 0.2937, 0.9055], ["O", 0.441, 0.1404, 0.7771], ["Tm", 0.7415, 0.0035, 0.8992], ["Tm", 0.1574, 0.6641, 0.9382], ["Tm", 0.7807, 0.492, 0.7758], ["O", 0.6354, 0.4716, 0.6965], ["O", 0.8313, 0.203, 0.9172], ["O", 0.3397, 0.6853, 0.6525]]}, "definitions": "The barrier for holes is the channel's valence edge less the insulator's, and that for electrons is the insulator's conduction edge less the channel's. By our own rule, the glass's valence edge passes over one filled level for every 20 anions, which in oxides usually puts it 0.2 to 0.7 eV under the highest, and with nitrogen can put it further. Its conduction edge passes over up to as many empty levels that are spread over fewer than ten atoms.", "run_times": ["r²SCAN and HSE06 on the channel's crystal in our DFT code (4 atoms): 11 s on 16 vCPUs (Intel Xeon).", "melt, quench and vibrations of the glass with PET-MAD, 6 runs (117 atoms): 2,082 to 2,470 s each on 4 vCPUs (AMD EPYC).", "r²SCAN relaxation of the glass in our DFT code, 6 runs (117 atoms): 96 to 357 s each on 16 vCPUs (AMD EPYC, Intel Xeon).", "levels of the glass in our DFT code, once with HSE06 and twice with dielectric-dependent PBE0, 6 runs (117 atoms): 217 to 625 s each on 16 vCPUs (AMD EPYC, Intel Xeon).", "melt and quench of the insulator on the channel with PET-MAD, 10 runs (303 atoms): 866 to 1,833 s each on 16 vCPUs (AMD EPYC, Intel Xeon).", "r²SCAN relaxation of the stack in our DFT code, 10 runs (393 atoms): 395 to 1,281 s each on 16 vCPUs (AMD EPYC, Intel Xeon)."]}